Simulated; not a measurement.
{"formula": "Hf2MoMn3", "space_group": "R-3m", "property": "relaxed structure and formation energy", "method": {"name": "r²SCAN", "program": "dft", "known_error": "On magnetic metals in our tests, it missed measured formation enthalpies by 0.08 eV per atom and volumes by 2% on average. Its competing phases and elements may have used any of our builds. Put on one zero, their energies agreed within 0.13 meV per atom in nine of ten, but about one magnetic run in fifty ended in another state."}, "notes": ["A learned potential took the relaxation's first steps, and DFT finished it. No distortion of lower symmetry was looked for, except any that an order of spins or orbitals brings, so the crystal may be unstable against one.", "The values with spin–orbit coupling rest on a further run, with no atom moved and the spins started along c. All the others leave it out.", "The hull is built from a list of measured and predicted phases of these elements, in the same method. Most of those were relaxed by a learned potential and then loosely by DFT, which in a few left the potential's cell as it was.", "In our tests the cohesive energies of 22 transition metals missed by 0.4 eV per atom on average, and a compound carries its elements' errors in proportion.", "The states at the Fermi level are averaged over about 0.1 eV.", "The formation energy is relative to hcp Hf, bcc Mo and antiferromagnetic δ-Mn (lower in r²SCAN than its usual form).", "Our list of phases has no other structure of this formula, so none was compared.", "r²SCAN can give a metal moments that are too large, or that the real one lacks, and can choose the wrong order."], "values": {"formation_energy_eV_per_atom": -0.12, "energy_above_hull_meV_per_atom": 65, "cohesive_energy_eV_per_atom": 4.79, "band_gap_eV": 0.0, "states_at_fermi_level_per_eV_per_atom": 0.51, "unenhanced_sommerfeld_coefficient_mJ_per_K2_per_mol_of_atoms": 1.19, "density_g_per_cm3": 10.99, "volume_Å3_per_atom": 15.55, "magnetic_order": "ferrimagnetic", "kind_of_order_is_decided_in_this_method": true, "net_moment_μB_per_formula_unit": 3.91, "formation_energy_with_spin_orbit_eV_per_atom": -0.125, "band_gap_with_spin_orbit_eV": 0.0, "states_at_fermi_level_with_spin_orbit_per_eV_per_atom": 0.52, "dimensions_of_bonding": 3, "is_polar": false, "nearest_neighbours_Å": {"Mo–Mn": 2.5, "Hf–Mn": 2.91}, "neighbours": {"Hf": "9 Mn (3 at 2.91 and 6 at 3.00 Å), 4 Hf (1 at 3.01 and 3 at 3.16 Å) and 3 Mo at 3.04 Å", "Mo": "6 Mn at 2.50 Å and 6 Hf at 3.04 Å [icosahedron]", "Mn": "2 Mo at 2.50 Å, 4 Mn at 2.59 Å and 6 Hf (2 at 2.91 and 4 at 3.00 Å) [icosahedron]"}, "lowest_mixture_of_other_formulas": [{"formula": "HfMn2", "space_group": "P6_3/mmc", "share_of_atoms": 0.75, "formation_energy_eV_per_atom": -0.192, "structure_is_from": "the Materials Project"}, {"formula": "HfMo2", "space_group": "Fd-3m", "share_of_atoms": 0.25, "formation_energy_eV_per_atom": -0.166, "structure_is_from": "the Materials Project"}], "energy_above_that_mixture_meV_per_atom": 65}, "structure": {"cell": {"a": 5.187, "c": 12.015}, "sites": [["Hf", "6c", 0, 0, 0.3747], ["Mo", "3a", 0, 0, 0], ["Mn", "9d", 0.5, 0, 0.5]], "relaxed_in": "r²SCAN", "before_relaxation": {"source": "a calculated one from the Alexandria database", "space_group": "R-3m", "cell": {"a": 5.136, "c": 12.075}, "sites": [["Hf", "6c", 0, 0, 0.3746], ["Mo", "3a", 0, 0, 0], ["Mn", "9d", 0.5, 0, 0.5]]}}, "run_times": {"relaxation_and_ground_state": ["The learned potential PET-OMat, first guess at the structure, which DFT may not use (6 atoms): 16 s on 4 vCPUs (Intel Xeon).", "r²SCAN single point, 5 runs (6 atoms, spin-polarised): from 16 s (98 k-points) to 32 s (400 k-points, light settings) on 4 vCPUs (AMD EPYC), summing to 2.1 min.", "r²SCAN relaxation, 5 runs (spin-polarised): from 10 s (6 atoms, 432 k-points, 6 steps) to 54 s (12 atoms, 200 k-points, 7 steps) on 16 vCPUs (AMD EPYC), summing to 3.0 min.", "r²SCAN single point, 11 runs: from 9 s (6 atoms, 7×7×7 k-mesh, light settings) to 28 s (12 atoms, 200 k-points, spin-polarised, light settings) on 4 vCPUs (AMD EPYC), summing to 3.3 min.", "r²SCAN single point, 10 runs (spin-polarised): from 8 s (12 atoms, 200 k-points, light settings) to 62 s (12 atoms, 512 k-points) on 16 vCPUs (AMD EPYC), summing to 4.0 min.", "r²SCAN single point with band energies (6 atoms, 1,024 k-points, bands at 247 k-points, spin-polarised): 15 s on 16 vCPUs (AMD EPYC).", "r²SCAN single point with density of states (6 atoms, 6×6×6 k-mesh, 12×12×12 k-mesh for the density of states, spin-polarised): 12 s on 16 vCPUs (AMD EPYC).", "r²SCAN+SOC single point with density of states (6 atoms, 6×6×6 k-mesh, 12×12×12 k-mesh for the density of states): 25 s on 16 vCPUs (AMD EPYC).", "Together these used 2.5 vCPU-hours."]}}